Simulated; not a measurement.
{"formula": "SrCa(CO3)2", "space_group": "C2/c", "property": "electric field gradients and quadrupole couplings", "method": {"name": "r²SCAN", "program": "dft", "known_error": "In our tests on 74 crystals, 83 quadrupole couplings of various elements lay typically 10% from the measured ones, and within 25% four times in five, though small ones can be far off."}, "notes": ["The gradients are for atoms at rest. Vzz is the tensor's principal value of largest size. A coupling is the size of eQVzz/h, for the isotope's tabulated quadrupole moment Q (Stone, IAEA, INDC(NDS)-0833, 2021). A site's number counts its element's sites in the structure's order.", "The remaining notes are on the crystal's structure and ground state.", "The gap in r²SCAN is typically 20 to 30% too narrow, by our tests."], "caution": "Some of these results are doubtful; see the notes after them.", "values": {"sites": {"Sr": {"Vzz_1e21_V_per_m2": 2.53, "asymmetry": 0.29, "isotope": "87Sr", "quadrupole_coupling_size_MHz": 18.6, "highest_NQR_line_MHz": 3.08}, "Ca": {"Vzz_1e21_V_per_m2": -1.4, "asymmetry": 0.7, "isotope": "43Ca", "quadrupole_coupling_size_MHz": 1.38, "highest_NQR_line_MHz": 0.28}, "C": {"Vzz_1e21_V_per_m2": 3.07, "asymmetry": 0.06}, "O1": {"Vzz_1e21_V_per_m2": 11.9, "asymmetry": 0.81, "Vzz_axis": "towards a neighbouring C", "isotope": "17O", "quadrupole_coupling_size_MHz": 7.39, "highest_NQR_line_MHz": 2.02}, "O2": {"Vzz_1e21_V_per_m2": -11.7, "asymmetry": 1.0, "isotope": "17O", "quadrupole_coupling_size_MHz": 7.26, "highest_NQR_line_MHz": 1.92}, "O3": {"Vzz_1e21_V_per_m2": -11.5, "asymmetry": 1.0, "isotope": "17O", "quadrupole_coupling_size_MHz": 7.13, "highest_NQR_line_MHz": 1.89}}}, "structure": {"cell": {"a": 8.315, "b": 9.761, "c": 6.556, "beta": 109.87}, "sites": [["Sr", "4e", 0, 0.1485, 0.25], ["Ca", "4e", 0, 0.5958, 0.25], ["C", "8f", 0.2478, 0.1191, 0.7192], ["O", "8f", 0.1062, 0.3807, 0.1269], ["O", "8f", 0.1638, 0.2308, 0.6614], ["O", "8f", 0.1934, 0.0073, 0.6145]], "relaxed_in": "r²SCAN", "starting_structure": "a calculated one from the Alexandria database"}, "ground_state": {"method": "r²SCAN", "program": "dft", "energy_above_hull_meV_per_atom": 15, "magnetic_order": "none"}, "notes_on_the_results": {"notes": ["By Löwdin's projections, O1's p orbital along the axis of Vzz holds 1.43 electrons, and the two across it 1.73 each on average; O2's p orbital along the axis of Vzz holds 1.81 electrons, and the two across it 1.53 each on average; O3's p orbital along the axis of Vzz holds 1.80 electrons, and the two across it 1.53 each on average. These counts move charge from anions to cations, so they compare only between sites with like neighbours, and to about 0.03 electron. In our tests such counts followed large changes of a gradient, but not always those of about 10%.", "Where the asymmetry is near 1, Vzz's sign and axis say little.", "The remaining notes are on the crystal's structure and ground state.", "Another structure of this formula, one from the Materials Project in space group Pmc2_1, lies 13 meV per atom below the crystal."]}, "run_times": {"this_property": ["r²SCAN single point with electric field gradients (20 atoms, 160 k-points): 7 s on 16 vCPUs (AMD EPYC).", "r²SCAN single point (20 atoms, 160 k-points): 10 s on 16 vCPUs (AMD EPYC).", "Together these used 4.5 vCPU-minutes."]}}